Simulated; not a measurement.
{"formula": "BaInF5", "space_group": "P2_1/c", "property": "effective masses", "method": {"name": "r²SCAN without spin–orbit coupling or phonons, as the bare bands' conductivity masses, averaged over each edge's carriers at 300 K", "program": "The DFT code and BoltzTraP2 26.3.1", "known_error": "We have no test on bands as narrow as its holes', whose masses depend strongly on the functional, and whose real carriers often hop as small polarons, while in our tests the electrons' masses of 12 semiconductors were 8% off HSE06's."}, "notes": ["A carrier's mass is the harmonic mean over directions.", "The distance to the next band is the least at one k-point, among the states within 0.1 eV of the edge.", "A density-of-states mass gives the effective density of states at 300 K, and can lie under the conductivity mass where a band isn't parabolic.", "Values are capped at 50 mₑ. A heavier mass is only rough, and the interpolation's noise can make it far too light.", "Coordinates of k are in the reciprocal axes of the conventional cell.", "The remaining notes are on the crystal's structure and ground state.", "The gap of a halide in r²SCAN is typically 25 to 35% too narrow, by our tests."], "caution": "Some of these results are doubtful; see the notes after them.", "values": {"electron_mass_mₑ": 0.63, "electron_masses_by_direction_mₑ": {"at 7° from [10−1]": 0.66, "across that direction": 0.61}, "electron_density_of_states_mass_mₑ": 0.62, "effective_density_of_conduction_states_at_300_K_per_cm3": 1.2e+19, "conduction_bottom_at": "Γ", "distance_to_the_next_conduction_band_eV": 0.32, "hole_mass_mₑ": 29, "hole_masses_by_direction_mₑ": {"along b": 18, "along c": 24, "normal to the bc plane": "over 50"}, "hole_density_of_states_mass_mₑ": 13, "effective_density_of_valence_states_at_300_K_per_cm3": 1.2e+21, "valence_top_at": "zone-boundary point k = (0.5, 0, 0)", "distance_to_the_next_valence_band_eV": 0.0}, "structure": {"cell": {"a": 7.588, "b": 7.707, "c": 15.619, "beta": 95.66}, "sites": [["Ba", "4e", 0.003, 0.1484, 0.363], ["Ba", "4e", 0.303, 0.6547, 0.4131], ["In", "4e", 0.1923, 0.1806, 0.1247], ["In", "4e", 0.4947, 0.1196, 0.3378], ["F", "4e", 0.0073, 0.5165, 0.604], ["F", "4e", 0.0243, 0.2006, 0.705], ["F", "4e", 0.0392, 0.1705, 0.5357], ["F", "4e", 0.3107, 0.6588, 0.2428], ["F", "4e", 0.3102, 0.5022, 0.907], ["F", "4e", 0.3109, 0.6999, 0.0693], ["F", "4e", 0.3165, 0.0455, 0.2301], ["F", "4e", 0.3314, 0.1707, 0.8487], ["F", "4e", 0.3555, 0.0804, 0.0401], ["F", "4e", 0.3984, 0.1386, 0.6499]], "relaxed_in": "r²SCAN", "starting_structure": "a calculated one from the Materials Project"}, "ground_state": {"method": "r²SCAN", "program": "dft", "energy_above_hull_meV_per_atom": 21, "magnetic_order": "none"}, "notes_on_the_results": {"notes": ["Holes, whose edge lies at the zone-boundary point k = (0.5, 0, 0): 17.7 mₑ along b, 24.5 along c and 220 normal to the bc plane, with a harmonic mean of 29.4. Their density-of-states mass, with all bands and valleys, is 12.9 mₑ. At the edge's own wavevector, the next band lies 0.04 eV lower. Among the states within 0.1 eV of the edge, that vertical distance falls to zero.", "HSE06 puts the valence top at Γ, so the holes' masses may differ from these.", "A check of the slopes at some points suggests that the interpolation makes the holes about 8% too heavy.", "The remaining notes are on the crystal's structure and ground state.", "Learned potentials relaxed some other structures of this formula and put them higher, and DFT didn't calculate them, so one may still be lower."]}, "run_times": {"this_property": ["r²SCAN single point with band energies, 6 runs (56 atoms, 12 k-points): from 27 s (bands at 22 k-points) to 3.9 min (bands at 320 k-points) on 16 vCPUs (AMD EPYC), summing to 11 min.", "BoltzTraP2, band interpolation and Boltzmann transport (56 atoms, 34 bands, 332 irreducible k-points): 20 s on 4 vCPUs (AMD EPYC).", "Together these used 2.9 vCPU-hours."]}}